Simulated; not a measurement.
{"formula": "PtSnTe", "space_group": "Pca2_1", "property": "point defect", "of": {"defect": "interstitial H"}, "method": {"name": "r²SCAN supercell at one k-point, searched from several starting structures in PBEsol, corrected for its size, and set against HSE06's band edges", "program": "VASP 6.6.1, with our DFT code for the band edges and the permittivity, and pydefect 0.10.1 for the correction", "known_error": "Hydrogen's levels were 0.07 eV from measured ones on average in eight semiconductors; formation energies were 0.5 eV off for Schottky and Frenkel pairs, nearly all in halides, and a like calculation of neutral oxygen vacancies was 0.8 eV off; those tests had no host whose gap r²SCAN closes."}, "notes": ["This method can miss carriers that trap themselves on low-spin Co in its oxides, so it may miss one on Pt here, and a shallow level may in truth be deep.", "H₂ is taken as no richer than at 1000 K and 1 bar, and all else is at 0 K."], "caution": "Some of these results are doubtful; see the notes after them.", "values": {"host_band_gap_eV": 0.17, "stable_charges": [1, 0], "transition_levels": [{"charges": "+1/0", "above_valence_band_eV": 0.16, "below_conduction_band_eV": 0.01, "kind": "shallow donor"}], "formation_energy_with_fermi_level_at_valence_band_top_eV": {"+1": 1.08, "0": 1.24}, "formation_energy_with_fermi_level_in_mid_gap_eV": 1.16, "growth_for_these_energies": {"favours_the_defect": "most", "chemical_potentials_from_elements_at_0_K_eV": {"H": -0.71}, "in_equilibrium_with": ["H₂ gas at 1000 K and 1 bar"]}}, "structure": {"cell": {"a": 6.542, "b": 6.567, "c": 6.528}, "sites": [["Pt", "4a", 0.0043, 0.2452, 0], ["Sn", "4a", 0.1286, 0.1189, 0.37], ["Te", "4a", 0.1247, 0.6287, 0.1229]], "relaxed_in": "r²SCAN", "starting_structure": "a calculated one from the Materials Cloud three-dimensional crystals database, as copied in the data set Massive Atomic Diversity"}, "ground_state": {"method": "r²SCAN", "program": "our DFT code", "energy_above_hull_meV_per_atom": 0, "magnetic_order": "none"}, "notes_on_the_results": {"notes": ["Charges from +1 to −1 were calculated, in a supercell of 48 atoms whose images lie 11.3 Å apart. There, at one mean-value k-point, away from Γ, VASP relaxed twelve defect structures with PBEsol, and then, with r²SCAN, the best at each charge that the defect held. A relaxation stops, often at its first step in the second functional, once it is predicted to gain under 4 meV more in the first or 8 meV in the second, and that gain is counted. One that runs out of steps may have up to 50 meV left. The size correction (after Kumagai and Oba) uses a static permittivity of 29 to 30 by axis, from our DFT code's perturbation theory with r²SCAN. That functional gives this crystal a direct gap of only 0.25 eV, so the permittivity is a rough one, from a coarse k-mesh that avoids the points of high symmetry.", "Aligned by the mean electrostatic potential, HSE06's valence-band top lies 0.15 eV below r²SCAN's, and its conduction-band bottom 0.05 eV below r²SCAN's, whose gap is 0.06 eV with the supercell's settings. Spin–orbit coupling is left out, and may narrow that gap by up to a few tenths of an eV. Unless it is said below, a deep level stays put while those edges move, so its depth changes by that edge's shift.", "The level (+1/0) is shallow: no deeper state of its electron was found by a search that began in PBEsol, and a hydrogen-like model with a calculated band mass of 0.41 free-electron masses binds it by under 0.01 eV.", "At a charge of +1, it has 1 Pt at 1.58 Å.", "Only its likeliest places were calculated, so a lower one may have been missed. With so narrow a gap in r²SCAN the bands are far from parabolic, so the band mass is rough, and so is a shallow level's depth. Only the nearest neighbours are listed, so longer bonds may be left out.", "Another form of this crystal is 4 meV per atom lower, so this one may be unstable to a distortion that this supercell can't hold.", "The remaining notes are on the crystal's structure and ground state.", "Without spin–orbit coupling, a narrow gap in r²SCAN of a compound of Sb, Te, Hg or Tl can be too wide as well as too narrow."]}, "run_times": {"this_property": ["Our DFT code, r²SCAN single point (12 atoms, 36 k-points): 12 s on 4 vCPUs (AMD EPYC).", "Our DFT code, HSE06 single point with band energies, 3 runs (12 atoms, 54 k-points): from 5.0 min (bands at 6 k-points) to 7.9 min (bands at 9 k-points) on 16 vCPUs (Intel Xeon), summing to 20 min.", "Our DFT code, HSE06 single point (12 atoms, 54 k-points): 2.0 min on 16 vCPUs (Intel Xeon).", "Our DFT code, r²SCAN single point with band energies (12 atoms, 5×5×5 k-mesh, bands at 4 k-points): 37 s on 4 vCPUs (Intel Xeon).", "Our DFT code, r²SCAN DFPT permittivity and Born charges with their ground state (12 atoms, 36 k-points): 6.2 min on 16 vCPUs (Intel Xeon).", "Our DFT code, r²SCAN DFPT Γ-point phonons with their ground state (12 atoms, 36 k-points): 28 min on 16 vCPUs (Intel Xeon).", "pydefect, finite-size charge corrections, 12 runs: 1 to 3 s each on 4 vCPUs, summing to 26 s.", "Its runs, timed or not, include those on the perfect crystal, and any on an element, but not those behind its hull of competing phases."]}}